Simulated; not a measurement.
{"formula": "GeSi2As4", "space_group": "I-42m", "property": "effective masses", "method": {"name": "r²SCAN without spin–orbit coupling or phonons, as the bare bands' conductivity masses, averaged over each edge's carriers at 300 K", "program": "The DFT code and BoltzTraP2 26.3.1"}, "notes": ["A carrier's mass is the harmonic mean over directions.", "The distance to the next band is the least at one k-point, among the states within 0.1 eV of the edge.", "Spin–orbit coupling splits a degenerate valence top, and can make the holes' density-of-states mass lighter.", "Coordinates of k are in the reciprocal axes of the conventional cell."], "caution": "Some of these results are doubtful; see the notes after them.", "structure": {"cell": {"a": 5.351, "c": 10.92}, "sites": [["Ge", "2a", 0, 0, 0], ["Si", "4d", 0, 0.5, 0.25], ["As", "8i", 0.2219, 0.2219, 0.3837]], "relaxed_in": "r²SCAN", "starting_structure": "a calculated one from the Alexandria database"}, "values": {"electron_mass_mₑ": 0.29, "electron_masses_by_direction_mₑ": {"in the ab plane": 0.26, "along c": 0.41}, "electron_density_of_states_mass_mₑ": 0.29, "effective_density_of_conduction_states_at_300_K_per_cm3": 3.8e+18, "conduction_bottom_at": "zone-boundary point k = (0, 0, 1)", "distance_to_the_next_conduction_band_eV": 0.25, "hole_mass_mₑ": 0.26, "hole_masses_by_direction_mₑ": {"in the ab plane": 0.23, "along c": 0.34}, "hole_density_of_states_mass_mₑ": 0.95, "effective_density_of_valence_states_at_300_K_per_cm3": 2.3e+19, "valence_top_at": "Γ", "distance_to_the_next_valence_band_eV": 0.0}, "ground_state": {"method": "r²SCAN", "program": "dft", "energy_above_hull_meV_per_atom": 70, "magnetic_order": "none"}, "notes_on_the_results": {"notes": ["Two bands meet at the valence top, to within 5 meV.", "The gap of these bands, 0.26 eV, is well under HSE06's with spin–orbit coupling, 0.47, so a light band's mass is probably too light.", "The remaining notes are on the crystal's structure and ground state.", "In r²SCAN, a gap as narrow as this crystal's is often half the real one, or less."], "on_the_method": {"known_error": "These bands' gap is far from HSE06's, which our tests don't cover, and a light band's mass can then be off by a factor of two or more."}}, "run_times": {"this_property": ["r²SCAN single point with band energies, 2 runs (7 atoms, 147 k-points): 10 s (bands at 46 k-points) and 23 s (bands at 184 k-points) on 4 vCPUs (AMD EPYC).", "r²SCAN single point with band energies, 4 runs (7 atoms, 147 k-points): from 7 s (bands at 252 k-points) to 14 s (bands at 320 k-points) on 16 vCPUs (AMD EPYC), summing to 45 s.", "BoltzTraP2, band interpolation and Boltzmann transport (7 atoms, 5 bands, 694 irreducible k-points): 43 s on 4 vCPUs (AMD EPYC).", "Together these used 17 vCPU-minutes."]}}